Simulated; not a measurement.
{"formula": "La10Ga3Bi3", "space_group": "P-62m", "property": "optical response and colour of a metal", "method": {"name": "r²SCAN", "program": "dft", "known_error": "In our tests on 21 metals, its reflectance near 633 nm missed the measured one by 4 percentage points in the median, but by 19 to 28 in copper, TiN and AuAl₂, and in an earlier test by 38 in VN."}, "notes": ["The spectrum is that of independent particles, without local fields or spin–orbit coupling. The free electrons' damping isn't calculated, but taken as 0.1 eV. The transitions between bands are smeared by 0.1 eV, and their lifetimes, which would smooth peaks and dips, are left out.", "A reflectance is a flat surface's at normal incidence, and the colour is that of its mirror reflection in daylight. They and ε are means over polarisations. The film is free-standing and has that mean ε, and the sunlight is AM1.5G. The sphere is far smaller than the wavelength, and a value for a range is a mean over photon energy.", "r²SCAN misplaces the f levels of La, so the transitions from or to them are unreliable.", "The lowest plasmon is taken as the first energy at which ε₁ rises through zero with an ε₂ under 2, or under 5 if that zero is sharp. The strongest peak of energy loss can lie far higher. Over 8 eV ε₁ often grazes zero, so the plasmon can be many eV wide, and another zero could have counted. Its energy hasn't been tested against measurement."], "values": {"unscreened_plasma_energy_of_free_electrons_eV": 1.6, "least_unscreened_plasma_energy_over_polarisations_eV": 1.19, "polarisation_of_plasmon_and_onset": "across c", "lowest_plasmon_eV": 12.03, "interband_onset_eV": null, "reflectance_percent": {"450 nm": 43, "550 nm": 46, "633 nm": 50, "650 nm": 51}, "permittivity_at_633_nm": {"ε1": 0.41, "ε2": 16}, "interband_ε2": {"0.5 eV": 34, "0.75 eV": 24, "1 eV": 28, "1.25 eV": 27, "1.5 eV": 23, "2 eV": 16, "3 eV": 9.7, "5 eV": 7.8}, "colour_CIELAB": {"L*": 74, "a*": 1, "b*": 4, "C*": 4}, "sunlight_absorbed_by_an_opaque_piece_percent": 49, "daylight_through_a_10_nm_film_percent": 31, "width_of_hyperbolic_range_eV": 0.0, "absorption_of_a_small_sphere_in_water_um2_per_um3": {"400 to 700 nm": 19, "700 to 1350 nm": 5.3}, "mean_interband_ε2_from_800_to_2500_nm": 27}, "structure": {"cell": {"a": 9.386, "c": 6.981}, "sites": [["La", "3f", 0.2374, 0, 0], ["La", "3g", 0.7544, 0, 0.5], ["La", "4h", "1/3", "2/3", 0.2197], ["Ga", "3f", 0.6077, 0, 0], ["Bi", "3g", 0.3943, 0, 0.5]], "relaxed_in": "r²SCAN", "starting_structure": "a calculated one from the Alexandria database"}, "ground_state": {"method": "r²SCAN", "program": "dft", "energy_above_hull_meV_per_atom": 67, "magnetic_order": "none"}, "notes_on_the_results": {"notes": ["The free electrons' plasma energy is 1.60 eV (1.8 across c and 1.2 along c). The plasmon is given for light polarised across c, where the crystal conducts best. That polarisation's ε₁ first rises through zero at 0.47 eV, but with an ε₂ of 36 that is too damped to count as a plasmon. The lowest zero that is sharp, or has little loss, is the plasmon at 12.03 eV.", "For light polarised across c, the ε₂ of the transitions between bands is already over 1 at 0.3 eV, the lowest energy that is looked at, so no onset is given. A clear window, in which it stays under 1 just above the plasmon, is looked for only where the plasmon lies under 5 eV.", "At 633 nm, by axis, ε is −1.6 + 15i across c and 4.4 + 18i along c. Depending on the polarisation, it reflects 51% across c and 49% along c, a contrast of 2 points.", "The absorption of a small sphere of it in water has no strong, clear peak between 0.5 and 5 eV, but rises to 65 μm² per μm³ by 5 eV. The sphere's plasmon needs ε₁ near −3.5 and a small ε₂.", "From 3.82 eV to 4.34 eV, ε₁ is negative for one polarisation and positive for another, and that is the widest of several such stretches. But to count as hyperbolic it has to be larger in size than ε₂ in both, and no such range is 0.05 eV wide. Within that stretch it comes nearest at 4.21 eV, where ε is −0.77 + 9.4i across c and 0.76 + 8.9i along c."]}, "run_times": {"this_property": ["r²SCAN single point with independent-particle optics (16 atoms, 175 k-points, 361 bands, k·p interpolation between the k-points): 4.3 min on 4 vCPUs (Intel Xeon)."]}}